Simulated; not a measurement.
{"formula": "PdAu2Zn8", "space_group": "Imm2", "property": "Bader charges", "method": {"name": "r²SCAN, with Bader's analysis of the density", "program": "our DFT code", "known_error": "In our tests on over 100 crystals, our DFT code's and VASP's mean charges of an element differed by 0.01 e in the median, and by about 0.3 e at most, in perchlorates, where our DFT code's match a calculation with all the electrons."}, "notes": ["Sites are numbered by element in the order of the structure's list, and are given only where an element's atoms differ by 0.05 e or more.", "A Bader charge is not an oxidation state: in a salt it's usually smaller, and in an alloy it also counts how the atoms share the space.", "Our own script averages the atoms' charges, and gives any maximum of the density on a bond between two like atoms of a non-metal or metalloid to those atoms.", "Electrons between the atoms, as in an electride, count as an atom's unless the density has a maximum there.", "The values leave out spin–orbit coupling."], "structure": {"cell": {"a": 4.187, "b": 12.259, "c": 6.51}, "sites": [["Pd", "2a", 0, 0, 0], ["Au", "4d", 0, 0.3519, 0.0535], ["Zn", "2a", 0, 0, 0.5819], ["Zn", "2b", 0, 0.5, 0.7721], ["Zn", "4d", 0, 0.16, 0.2689], ["Zn", "4d", 0, 0.1916, 0.7827], ["Zn", "4d", 0, 0.3745, 0.4656]], "relaxed_in": "r²SCAN", "starting_structure": "a calculated one from the Alexandria database"}, "values": {"mean_charges_e": {"Pd": -0.75, "Au": -0.92, "Zn": 0.32}, "charges_of_unlike_sites_e": {"Zn1": 0.42, "Zn2": 0.33, "Zn3": 0.35, "Zn4": 0.29, "Zn5": 0.28}, "mean_basin_volumes_Å3": {"Pd": 18.5, "Au": 21.8, "Zn": 13.1}}, "ground_state": {"method": "r²SCAN", "program": "our DFT code", "energy_above_hull_meV_per_atom": 54, "magnetic_order": "none"}, "notes_on_the_results": {"notes": ["The remaining notes are on the crystal's structure and ground state.", "The crystal's relaxation began in space group C2 with 11 atoms in the primitive cell, and ended within 0.03 Å of the higher symmetry of space group Imm2."]}, "run_times": {"this_property": ["Our DFT code, r²SCAN single point with Bader charges (11 atoms, 512 k-points): 29 s on 16 vCPUs (AMD EPYC)."]}}